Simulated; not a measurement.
{"formula": "Ni2Rh4IrPt", "space_group": "P4/mmm", "property": "optical response and colour of a metal", "method": {"name": "r²SCAN", "program": "dft", "known_error": "In our tests on 21 metals, its reflectance near 633 nm missed the measured one by 4 percentage points in the median, but by 19 to 28 in copper, TiN and AuAl₂, and in an earlier test by 38 in VN."}, "notes": ["The spectrum is that of independent particles, without local fields or spin–orbit coupling. The free electrons' damping isn't calculated, but taken as 0.1 eV. The transitions between bands are smeared by 0.1 eV, and their lifetimes, which would smooth peaks and dips, are left out.", "A reflectance is a flat surface's at normal incidence, and the colour is that of its mirror reflection in daylight. They and ε are means over polarisations. The film is free-standing and has that mean ε, and the sunlight is AM1.5G. The sphere is far smaller than the wavelength, and a value for a range is a mean over photon energy.", "These are the figures of the magnetic order that is given, and can change much with that order. The plasma energy and colour can be far off if the moments are false.", "The lowest plasmon is taken as the first energy at which ε₁ rises through zero with an ε₂ under 2, or under 5 if that zero is sharp.", "The remaining notes are on the crystal's structure and ground state.", "r²SCAN can give a metal moments that are too large, or that the real one lacks, and can choose the wrong order."], "structure": {"cell": {"a": 3.757, "c": 7.561}, "sites": [["Ni", "1a", 0, 0, 0], ["Ni", "1d", 0.5, 0.5, 0.5], ["Rh", "4i", 0, 0.5, 0.255], ["Ir", "1b", 0, 0, 0.5], ["Pt", "1c", 0.5, 0.5, 0]], "relaxed_in": "r²SCAN", "starting_structure": "a calculated one from the Alexandria database"}, "values": {"unscreened_plasma_energy_of_free_electrons_eV": 5.47, "least_unscreened_plasma_energy_over_polarisations_eV": 4.34, "polarisation_of_plasmon_and_onset": "across c", "lowest_plasmon_eV": null, "interband_onset_eV": null, "reflectance_percent": {"450 nm": 73, "550 nm": 78, "633 nm": 77, "650 nm": 77}, "permittivity_at_633_nm": {"ε1": -28, "ε2": 37}, "interband_ε2": {"0.5 eV": 168, "0.75 eV": 101, "1 eV": 87, "1.25 eV": 77, "1.5 eV": 55, "2 eV": 35, "3 eV": 15, "5 eV": 5.2}, "plasmonic_quality_−ε1/ε2_at_633_nm": 0.76, "colour_CIELAB": {"L*": 90, "a*": -1, "b*": 3, "C*": 3}, "sunlight_absorbed_by_an_opaque_piece_percent": 22, "daylight_through_a_10_nm_film_percent": 11, "width_of_hyperbolic_range_eV": 0.0, "absorption_of_a_small_sphere_in_water_um2_per_um3": {"400 to 700 nm": 8.1, "700 to 1350 nm": 1.8}, "mean_interband_ε2_from_800_to_2500_nm": 91}, "ground_state": {"method": "r²SCAN", "program": "dft", "energy_above_hull_meV_per_atom": 35, "magnetic_order": "ferromagnetic"}, "notes_on_the_results": {"notes": ["The free electrons' plasma energy is 5.47 eV (6.0 across c and 4.3 along c). The plasmon is given for light polarised across c, where the crystal conducts best. That polarisation's ε₁ first rises through zero at 8.65 eV, but with an ε₂ of 2.3 that is too damped to count as a plasmon. With such a loss a zero counts only if its width is under a fifth of its energy, and this one's width is 3.56 eV. That polarisation has no plasmon up to 24 eV.", "For light polarised across c, the ε₂ of the transitions between bands is already over 1 at 0.3 eV, the lowest energy that is looked at, so no onset is given.", "The absorption of a small sphere of it in water has no strong, clear peak between 0.5 and 5 eV, but rises to 91 μm² per μm³ by 5 eV. The sphere's plasmon needs ε₁ near −3.5 and a small ε₂."]}, "run_times": {"this_property": ["r²SCAN single point with independent-particle optics (8 atoms, 800 k-points, 400-point k-mesh for the optics, 147 bands, k·p interpolation between the k-points, spin-polarised): 3.5 min on 4 vCPUs (AMD EPYC)."]}}